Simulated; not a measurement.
{"formula": "ScHfSn4", "space_group": "Amm2", "property": "orbital make-up of the electronic states", "method": {"name": "r²SCAN, with Löwdin's projections of the states", "program": "our DFT code", "known_error": "In our tests on 61 crystals, our DFT code and VASP agreed within 0.05 eV on a centre and 1 point on a share nine times in ten, but another choice of orbitals often changes a share by 10 to 60% of itself, and typically moves a centre by 0.1 eV, or by 0.3 for an early metal's d and 0.7 for a metal's p."}, "notes": ["Our DFT code projects the states on free atoms' orbitals, made orthogonal by Löwdin's method, and our own script averages over energy, so counts and shares are approximate.", "A shell's centre is the mean energy of the middle 80% of its filled states, over all its element's atoms, and its marks are the means around their 10% and 90% points. Its count includes its share of the bonds, so a formally empty shell has one too.", "Energies are from the Fermi level, and states are counted down to −17 eV. A shell may have gaps between its marks, so its centre is a mean and needn't be a level. Weight in a distant band can pull a mark far out, and the centre too.", "Densities of states are of both spins, and are converged to about 5%, except beside narrow peaks and in dips. Those at the Fermi level are averaged over about 0.1 eV, so beside a steep edge they take in its tail.", "The rest of the states lies in shells that aren't named, such as most elements' outer s, or in no orbital, as between the atoms. Most metals' empty p shells aren't projected on, so their neighbours' counts and shares take in part of that weight.", "The d shell of Sc is wide enough to take in part of the neighbours' states, so its weight in the filled states and at the Fermi level can be too high.", "These states are calculated without spin–orbit coupling, which would split Hf 5d and Sn 5p."], "values": {"filled_shells": {"Sc 3d": {"electrons_per_atom": 2.0, "centre_eV": -1.73, "lower_mark_eV": -5.7, "upper_mark_eV": -0.3}, "Hf 5d": {"electrons_per_atom": 3.2, "centre_eV": -2.31, "lower_mark_eV": -6.8, "upper_mark_eV": -0.5}, "Sn 5s": {"electrons_per_atom": 1.4, "centre_eV": -7.53, "lower_mark_eV": -10.4, "upper_mark_eV": -2.9}, "Sn 5p": {"electrons_per_atom": 2.7, "centre_eV": -3.32, "lower_mark_eV": -8.0, "upper_mark_eV": -1.0}}, "states_at_the_fermi_level_per_eV_per_atom": 0.33, "mean_states_per_eV_per_atom_in_ranges_from_the_fermi_level": {"−1.5 to 0 eV": 0.52, "−0.3 to 0 eV": 0.37, "0 to 0.3 eV": 0.28, "0 to 1.5 eV": 0.47}, "shares_at_the_fermi_level_percent": {"Sn 5p": 35, "Hf 5d": 28, "Sc 3d": 27, "Sn 5s": 7, "the rest": 4}, "states_at_the_fermi_level_per_eV_per_atom_of_its_element": {"Sc 3d": 0.54, "Hf 5d": 0.55, "Sn 5s": 0.032, "Sn 5p": 0.17}}, "structure": {"cell": {"a": 4.21, "b": 4.162, "c": 15.804}, "sites": [["Sc", "2a", 0, 0, 0], ["Hf", "2b", 0.5, 0, 0.2033], ["Sn", "2a", 0, 0, 0.349], ["Sn", "2a", 0, 0, 0.6662], ["Sn", "2b", 0.5, 0, 0.5359], ["Sn", "2b", 0.5, 0, 0.8504]], "relaxed_in": "r²SCAN", "starting_structure": "a calculated one from the Open Quantum Materials Database"}, "ground_state": {"method": "r²SCAN", "program": "our DFT code", "energy_above_hull_meV_per_atom": 17, "magnetic_order": "none"}, "notes_on_the_results": {"notes": ["Within 1.5 eV of the Fermi level the density of states, per eV and atom and averaged over about 0.1 eV, is highest (0.86) at the upper end of that range. Within 1.5 eV of the Fermi level it is lowest (0.26) at +0.25 eV."]}, "run_times": {"this_property": ["Our DFT code, r²SCAN single point with density of states (6 atoms, 9×9×9 k-mesh, 16×16×16 k-mesh for the density of states): 49 s on 16 vCPUs (AMD EPYC)."]}}